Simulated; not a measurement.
{"formula": "Ba2SrCu2HgO6", "space_group": "P4/mmm", "property": "band gap", "method": {"name": "HSE06, without phonons or spin–orbit coupling, but for the values that name the coupling", "program": "dft", "known_error": "In our tests on nine magnetic oxides of copper, HSE06's gap was always wider than the measured one, by 1.4 eV on average."}, "notes": ["Whether the gap is direct is judged in the zone of the magnetic cell, which is twice as large as the crystal's primitive cell and folds its bands.", "That is with the moments along c, and is only an estimate, since a magnet's band edges may be other states in the two methods.", "The remaining notes are on the crystal's structure and ground state.", "r²SCAN binds monovalent Cu in oxides too weakly against divalent Cu and the metal, by about 0.1 eV for each Cu atom in our test against measurement. So it makes Cu₂O unstable against CuO and Cu, though the real one is stable.", "r²SCAN can choose the wrong magnetic order, or give one to a crystal that really has none."], "values": {"band_gap_eV": 1.64, "gap_type": "indirect", "least_direct_gap_eV": 2.59, "band_gap_with_spin_orbit_eV": 1.64, "sizes_of_the_largest_moments_within_atomic_spheres_μB": {"Cu": 0.65}}, "structure": {"cell": {"a": 3.898, "c": 13.047}, "sites": [["Ba", "2g", 0, 0, 0.2764], ["Sr", "1a", 0, 0, 0], ["Cu", "2h", 0.5, 0.5, 0.13], ["Hg", "1d", 0.5, 0.5, 0.5], ["O", "2h", 0.5, 0.5, 0.3486], ["O", "4i", 0, 0.5, 0.1318]], "relaxed_in": "r²SCAN", "starting_structure": "a calculated one from the Alexandria database"}, "ground_state": {"method": "r²SCAN", "program": "dft", "energy_above_hull_meV_per_atom": 1, "band_gap_eV": 0.25, "band_gap_with_spin_orbit_eV": 0.25, "magnetic_order": "antiferromagnetic"}, "notes_on_the_results": {"notes": ["Spin–orbit coupling doesn't change the gap in r²SCAN on this structure, and so is taken not to change HSE06's."]}, "run_times": {"this_property": ["HSE06 single point with band energies, 2 runs (24 atoms, 16 k-points, spin-polarised): 52 s (bands at 4 k-points) and 82 s (bands at 3 k-points) on 16 vCPUs (Intel Xeon)."]}}